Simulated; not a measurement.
{"series": "CHCCHCHCHC*, on the clean faces of conductors", "what_changes": "the face", "about": "These values are gathered from the members' own records, and the series may have further members that aren't given here. A pair of members is compared in the methods that have both. The methods disagree on it if two put it in opposite orders, each by more than any stated margin, and it's otherwise too close to tell if one is within that margin. Signs are counted likewise. A percentage is null where the mean size is within the margin. Agreement between methods doesn't show that they're right.", "quantities": [{"quantity": "the energy of 6 CH4(g) → CHCCHCHCHC* + 10 H2(g), in eV", "methods_and_checks": ["Plane-wave PAW DFT. rev-vdW-DF2 made the structures and vibrations, from starts that learned potentials proposed, and r²SCAN+rVV10, optB88-vdW and RPBE are single points on those structures. optB88-vdW is close kin to rev-vdW-DF2, so their agreement shows little, and RPBE has no dispersion, so it binds large fragments too weakly. A star marks what is adsorbed. Each fragment is alone in its cell on a clean face, where a film that grows is crowded and rough. Energies are electronic, with no zero-point energy unless they say so. Against 9 binding energies of H, O and small molecules on Ru, Rh and Ir, derived from measurements, the mean absolute error was 0.33 eV (29% of the mean size) in rev-vdW-DF2, 0.49 (43%) in r²SCAN+rVV10, 0.33 (29%) in optB88-vdW and 0.29 (25%) in RPBE. In rev-vdW-DF2, all of them were too strong. RPBE's error is mostly that of NH₃ and two alkanes, which it binds too weakly or not at all. In rev-vdW-DF2, 7 differences between them of over 0.2 eV (0.61 on average) were 25% off, and 100% had the right sign. So rev-vdW-DF2 missed our pass mark (0.2 eV and 25%, with differences under 50% off and 85% right in sign). Trends between faces are barely tested. No measured case had a halogen, a precursor or a large ligand, or was on Mo or a compound."], "members": [{"member": "CsCl-type RuSi(110)", "rev-vdW-DF2": 7.5, "r²SCAN+rVV10": 8.46, "optB88-vdW": 7.52, "RPBE": 9.51}, {"member": "Cu(111)", "rev-vdW-DF2": 8.74, "r²SCAN+rVV10": 9.25, "optB88-vdW": 8.75, "RPBE": 10.54}, {"member": "Ir(111)", "rev-vdW-DF2": 5.26, "r²SCAN+rVV10": 5.74, "optB88-vdW": 5.51, "RPBE": 7.49}, {"member": "IrSi(011)", "rev-vdW-DF2": 7.74, "r²SCAN+rVV10": 8.36, "optB88-vdW": 7.8, "RPBE": 9.42}, {"member": "NiSi(010)", "note": "It moves an atom of the slab by 1.09 Å, so it doesn't simply lie on the face as that was cut.", "rev-vdW-DF2": 6.01, "r²SCAN+rVV10": 6.64, "optB88-vdW": 6.01, "RPBE": 7.99}, {"member": "Pt(111)", "rev-vdW-DF2": 6.03, "r²SCAN+rVV10": 6.58, "optB88-vdW": 6.1, "RPBE": 7.96}, {"member": "Rh(211)", "rev-vdW-DF2": 4.93, "r²SCAN+rVV10": 5.44, "optB88-vdW": 5.13, "RPBE": 7.32}, {"member": "RuAl(110)", "rev-vdW-DF2": 5.59, "r²SCAN+rVV10": 6.2, "optB88-vdW": 5.67, "RPBE": 7.46}, {"member": "TiN(100)", "rev-vdW-DF2": 9.22, "r²SCAN+rVV10": 10.01, "optB88-vdW": 9.03, "RPBE": 11.13}], "agreement": {"margin": 0.05, "all methods but RPBE": {"on_each_member's_sign": {"agree": 9, "disagree": 0}, "on_each_pair's_order": {"agree": 34, "disagree": 2}}, "all methods": {"on_each_member's_sign": {"agree": 9, "disagree": 0}, "on_each_pair's_order": {"agree": 33, "disagree": 2, "too_close_to_tell": 1}}, "r²SCAN+rVV10 against rev-vdW-DF2": {"on_each_member's_sign": {"agree": 9, "disagree": 0}, "on_each_pair's_order": {"agree": 34, "disagree": 1, "too_close_to_tell": 1}, "mean_difference": 0.629, "mean_absolute_difference_as_percent_of_the_mean_size": 9.3, "mean_absolute_difference_in_changes_between_members_as_percent_of_their_mean_size": 9.2}, "optB88-vdW against rev-vdW-DF2": {"on_each_member's_sign": {"agree": 9, "disagree": 0}, "on_each_pair's_order": {"agree": 35, "disagree": 0, "too_close_to_tell": 1}, "mean_difference": 0.0556, "mean_absolute_difference_as_percent_of_the_mean_size": 1.4, "mean_absolute_difference_in_changes_between_members_as_percent_of_their_mean_size": 7.6}, "RPBE against rev-vdW-DF2": {"on_each_member's_sign": {"agree": 9, "disagree": 0}, "on_each_pair's_order": {"agree": 33, "disagree": 1, "too_close_to_tell": 2}, "mean_difference": 1.98, "mean_absolute_difference_as_percent_of_the_mean_size": 29.2, "mean_absolute_difference_in_changes_between_members_as_percent_of_their_mean_size": 13.4}}}]}